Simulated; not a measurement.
{"material": "amorphous SiO₂/largely crystalline HfO₂ with an oxide layer of 75% Sc and 25% Be", "family": "dipole layers between amorphous silica and largely crystalline hafnia", "design": {"dopant": "Be", "codopant": "Sc", "share": 75}, "added_cations_1e14_per_cm2": {"Be": 1.81, "Sc": 5.44}, "method": "Learned potentials made this structure. NEP89 quenched the two films, and PET-MAD relaxed them, and then, with every mass set to 25 u, melted the middle of the stack at 5000 K, held it at 3200 K for 4.5 ps, cooled it to 1400 K in 9 ps and then to 100 K, and relaxed it. r²SCAN at 500 eV (PAW, Γ point, dipole correction) then relaxed it for up to 12 steps, towards 0.12 eV/Å. Atoms tagged 0 stayed where the potentials put them, and those tagged 2 moved as one body. The undoped stacks' and crystalline oxides' values were calculated beforehand in the DFT code, with the same PAW files. A threshold shift is the vacuum step of a blank, which is the same stack with a layer of HfO₂, less this stack's.", "check_against_measurements": "This method missed its check: for six elements, differences between mean shifts were 0.32 V off, where 0.25 was allowed and predicting no change gives 0.44. That supports a large change's direction, and not its size. The other quantities are unchecked. No measured shift was compared for Be. Measured with Sc alone, in other stacks: −0.05 V for a whole film of its oxide, with fixed charge taken out (Adachi et al., ECS Transactions 11(4), 157, 2007).", "limits": "There is no silicon channel, gate metal or fixed charge, and the layer was put at the interface by hand. The potentials have no explicit long-range electrostatics. PET-MAD's energies favour large dipoles more than r²SCAN's do, so it probably exaggerates differences between layers. The slab's free faces can set its gap. The melt's height is fixed by an assumed volume for each oxide, which the added thickness mostly repeats.", "note": "This is one small glass. Its step scatters from glass to glass by 0.6 to 1.2 V, depending on the layer, so only the mean of many is a prediction. A state's shares are as the DFT code divides it among the atoms, and another division would give other shares.", "zero_of_the_shifts": "The blank only adds HfO₂ to HfO₂, which should shift nothing, yet its vacuum step lies 0.26 ± 0.05 V from that of the stack with no layer, for an unknown cause. So the zero of these shifts is unsure by about that much, and those from the blank were mostly more negative than the measured ones. This layer's mean shift is negative from the blank and positive from the stack with no layer, so the calculation doesn't show which way it moves a threshold.", "threshold_shift_of_all_cells_V": {"mean": -0.103, "standard_error": 0.061, "cells": 128, "mean_from_the_stack_with_no_layer": 0.162}, "r2SCAN": {"vacuum_step_hafnia_less_silica_eV": -1.2, "slab_gap_eV": 4.329, "highest_filled_state_shares": {"O": 0.94, "Si": 0.0, "Hf": 0.03, "Sc": 0.03, "Be": 0.0}, "lowest_empty_state_shares": {"O": 0.39, "Si": 0.0, "Hf": 0.6, "Sc": 0.01, "Be": 0.0}, "threshold_shift_V": -0.49, "largest_force_left_eV_per_angstrom": 0.096, "dopants": {"Be": {"effective_coordination_number": 2.94, "oxygen_bond_angstrom": 1.543, "share_of_its_oxygens_on_Si": 0.17, "share_of_its_oxygens_on_Hf": 0.83}, "Sc": {"effective_coordination_number": 4.93, "oxygen_bond_angstrom": 2.084, "share_of_its_oxygens_on_Si": 0.21, "share_of_its_oxygens_on_Hf": 0.79}}, "Si_O_Si_bridges": 45, "oxygens_on_one_Si": 6, "O_O_bonds": 0}, "structure_from_the_learned_potentials": {"cell_angstrom": [10.5, 10.5, 28.0], "elements": "O O O O O O O O O Si O O Si Si O Si Si Si O O O O O O O Si O O O O O Si O O O O O O O O O O Si Si Si O Si O O O Si O O O Si Si O O Si Si Si O Si O Si Si O O Si O Si Si O Hf O O O O O O O Hf Hf O O O Hf Hf O Hf O O O Hf Hf O Hf O O O Hf O O O O O O Hf O O O O Hf O O Hf O Hf Hf O O O O Hf O Hf O O O O O Hf O Hf Hf O Hf Hf O Hf O Hf O O O Sc O O Sc Sc O O O O O O Sc Sc O Be O Be Sc", "tags": "1001000100101011101011011101100011011110001100100000001011101111101100002221211212211121211222111111121212112122211111221221121112222212212221221111111111111111111", "positions_angstrom": [[2.417, 2.591, 9.973], [7.977, 2.748, 6.651], [0.426, 9.484, 7.233], [1.673, 9.846, 14.911], [2.584, 2.646, 5.523], [4.185, 0.449, 5.985], [9.515, 9.741, 5.047], [1.515, 5.698, 9.585], [2.039, 4.202, 7.55], [7.746, 1.691, 7.846], [0.032, 9.795, 11.999], [6.371, 1.012, 7.39], [2.567, 1.142, 9.238], [0.568, 9.525, 5.607], [2.936, 7.799, 13.948], [5.302, 5.053, 9.449], [1.598, 5.844, 11.182], [9.56, 9.828, 8.021], [6.37, 10.231, 10.072], [1.297, 8.131, 5.109], [8.538, 6.0, 10.023], [4.055, 0.577, 9.473], [8.597, 4.931, 5.409], [8.56, 8.19, 11.531], [7.496, 2.065, 9.42], [2.218, 2.856, 11.57], [0.085, 3.268, 6.021], [8.369, 6.059, 12.856], [5.56, 6.28, 10.463], [8.351, 9.051, 7.266], [9.152, 0.88, 7.851], [5.559, 10.349, 6.643], [3.644, 2.67, 12.354], [3.006, 6.604, 11.466], [2.138, 6.81, 7.285], [1.557, 0.145, 10.024], [9.605, 9.405, 9.552], [6.146, 1.892, 11.7], [0.173, 6.507, 11.635], [9.245, 4.48, 7.993], [2.243, 1.184, 7.676], [7.773, 6.522, 7.361], [9.026, 6.628, 11.462], [2.832, 9.387, 13.845], [9.147, 3.828, 6.485], [1.614, 5.299, 5.227], [5.142, 3.157, 11.862], [8.038, 7.598, 5.024], [1.598, 0.23, 5.274], [6.657, 4.666, 8.62], [1.607, 3.85, 6.031], [4.051, 5.562, 8.543], [10.165, 6.702, 6.389], [6.602, 9.758, 5.503], [7.062, 1.078, 10.647], [1.216, 6.734, 5.95], [1.233, 1.689, 12.116], [2.583, 9.882, 12.33], [4.973, 9.74, 9.434], [2.69, 1.112, 6.106], [4.524, 7.251, 11.296], [1.659, 4.347, 11.863], [9.205, 9.596, 11.106], [4.356, 8.565, 10.343], [1.343, 0.13, 11.635], [8.066, 5.465, 8.541], [4.93, 3.784, 10.379], [8.36, 0.447, 11.38], [8.619, 6.443, 5.988], [5.19, 9.317, 7.874], [2.451, 5.576, 8.298], [8.099, 9.102, 5.654], [5.561, 3.937, 21.159], [4.091, 7.438, 22.546], [2.795, 2.191, 22.921], [3.759, 3.414, 16.988], [5.238, 9.187, 22.972], [9.29, 5.462, 18.493], [4.313, 0.314, 17.31], [8.09, 3.939, 20.969], [9.268, 9.09, 15.203], [6.677, 5.687, 21.45], [1.427, 2.19, 21.446], [4.09, 2.21, 19.076], [6.88, 5.755, 19.283], [4.524, 7.728, 16.901], [1.428, 9.189, 21.444], [0.358, 9.105, 16.544], [10.489, 2.187, 22.973], [2.874, 0.332, 18.879], [7.173, 9.287, 19.285], [2.796, 9.192, 22.919], [2.794, 5.693, 22.92], [4.091, 0.437, 22.549], [5.878, 5.912, 16.995], [0.463, 7.24, 15.53], [2.856, 3.924, 18.727], [1.567, 2.137, 19.342], [6.51, 3.965, 17.288], [5.559, 4.158, 13.04], [8.366, 0.34, 15.567], [2.841, 7.439, 20.962], [1.8, 9.143, 19.392], [5.236, 5.687, 22.972], [1.658, 0.264, 17.267], [8.045, 5.69, 22.925], [6.814, 2.139, 19.248], [5.38, 2.219, 17.507], [0.311, 3.94, 21.16], [1.99, 7.548, 17.272], [0.312, 7.44, 21.159], [10.489, 9.189, 22.972], [9.342, 7.439, 22.552], [4.68, 5.605, 15.295], [7.213, 6.234, 15.336], [5.695, 9.248, 17.738], [6.793, 0.295, 14.459], [2.991, 6.82, 15.613], [4.09, 3.936, 22.55], [8.091, 0.439, 20.967], [9.364, 2.379, 18.747], [8.047, 2.191, 22.926], [8.092, 7.438, 20.967], [0.412, 5.921, 17.279], [6.984, 7.617, 17.435], [6.678, 2.189, 21.452], [2.083, 5.096, 15.65], [4.869, 1.979, 15.346], [6.904, 0.524, 17.219], [2.841, 0.439, 20.963], [5.563, 0.439, 21.159], [9.344, 0.438, 22.55], [0.312, 0.439, 21.155], [1.426, 5.69, 21.446], [3.147, 7.419, 18.896], [5.238, 2.188, 22.976], [6.679, 9.188, 21.449], [8.252, 0.666, 18.852], [5.565, 7.438, 21.158], [9.341, 3.938, 22.553], [8.046, 9.191, 22.924], [8.301, 7.243, 18.892], [2.838, 3.939, 20.965], [10.488, 5.689, 22.974], [9.511, 1.906, 15.355], [9.12, 6.71, 14.781], [4.151, 5.637, 18.409], [4.363, 9.103, 19.183], [3.7, 3.688, 14.994], [7.948, 3.966, 18.847], [4.094, 10.246, 14.414], [9.79, 5.045, 15.762], [9.973, 7.764, 17.892], [0.938, 3.758, 17.591], [5.277, 7.383, 12.7], [2.082, 2.48, 14.926], [0.356, 3.311, 15.573], [2.873, 0.855, 15.748], [1.693, 5.734, 19.22], [5.365, 0.687, 14.566], [9.412, 10.358, 17.458], [0.338, 2.675, 18.553], [6.262, 5.939, 13.6]]}, "structure_after_r2SCAN": {"cell_angstrom": [10.5, 10.5, 28.0], "elements": "O O O O O O O O O Si O O Si Si O Si Si Si O O O O O O O Si O O O O O Si O O O O O O O O O O Si Si Si O Si O O O Si O O O Si Si O O Si Si Si O Si O Si Si O O Si O Si Si O Hf O O O O O O O Hf Hf O O O Hf Hf O Hf O O O Hf Hf O Hf O O O Hf O O O O O O Hf O O O O Hf O O Hf O Hf Hf O O O O Hf O Hf O O O O O Hf O Hf Hf O Hf Hf O Hf O Hf O O O Sc O O Sc Sc O O O O O O Sc Sc O Be O Be Sc", "tags": "1001000100101011101011011101100011011110001100100000001011101111101100002221211212211121211222111111121212112122211111221221121112222212212221221111111111111111111", "positions_angstrom": [[2.431, 2.615, 9.967], [7.977, 2.748, 6.651], [0.426, 9.484, 7.233], [1.85, 9.904, 14.803], [2.584, 2.646, 5.523], [4.185, 0.449, 5.985], [9.515, 9.741, 5.047], [1.532, 5.703, 9.589], [2.039, 4.202, 7.55], [7.746, 1.691, 7.846], [0.039, 9.824, 11.998], [6.371, 1.012, 7.39], [2.552, 1.16, 9.238], [0.568, 9.525, 5.607], [3.115, 7.884, 13.804], [5.304, 5.051, 9.436], [1.642, 5.86, 11.181], [9.56, 9.828, 8.021], [6.361, 10.243, 10.062], [1.297, 8.131, 5.109], [8.577, 6.019, 10.0], [4.021, 0.557, 9.486], [8.597, 4.931, 5.409], [8.585, 8.197, 11.535], [7.494, 2.076, 9.415], [2.224, 2.878, 11.563], [0.085, 3.268, 6.021], [8.451, 6.034, 12.798], [5.601, 6.269, 10.438], [8.351, 9.051, 7.266], [9.152, 0.88, 7.851], [5.559, 10.349, 6.643], [3.658, 2.693, 12.328], [3.078, 6.564, 11.462], [2.138, 6.81, 7.285], [1.482, 0.208, 9.991], [9.606, 9.39, 9.547], [6.155, 1.895, 11.699], [0.232, 6.566, 11.616], [9.245, 4.48, 7.993], [2.243, 1.184, 7.676], [7.773, 6.522, 7.361], [9.081, 6.648, 11.426], [2.983, 9.467, 13.708], [9.147, 3.828, 6.485], [1.614, 5.299, 5.227], [5.153, 3.164, 11.834], [8.038, 7.598, 5.024], [1.598, 0.23, 5.274], [6.657, 4.666, 8.62], [1.607, 3.85, 6.031], [4.051, 5.562, 8.543], [10.165, 6.702, 6.389], [6.602, 9.758, 5.503], [7.063, 1.08, 10.637], [1.216, 6.734, 5.95], [1.219, 1.73, 12.111], [2.623, 9.959, 12.217], [4.964, 9.74, 9.434], [2.69, 1.112, 6.106], [4.584, 7.242, 11.284], [1.664, 4.367, 11.865], [9.218, 9.605, 11.1], [4.371, 8.545, 10.329], [1.328, 0.178, 11.606], [8.066, 5.465, 8.541], [4.936, 3.775, 10.351], [8.368, 0.455, 11.357], [8.619, 6.443, 5.988], [5.19, 9.317, 7.874], [2.451, 5.576, 8.298], [8.099, 9.102, 5.654], [5.777, 3.989, 21.011], [4.307, 7.49, 22.398], [3.011, 2.242, 22.773], [3.97, 3.485, 16.854], [5.454, 9.239, 22.824], [9.486, 5.511, 18.355], [4.506, 0.369, 17.173], [8.306, 3.991, 20.821], [9.438, 9.092, 15.083], [6.893, 5.739, 21.302], [1.642, 2.242, 21.298], [4.3, 2.267, 18.931], [7.085, 5.799, 19.141], [4.695, 7.786, 16.776], [1.644, 9.241, 21.296], [0.555, 9.155, 16.423], [10.705, 2.239, 22.825], [3.076, 0.388, 18.733], [7.374, 9.342, 19.138], [3.012, 9.244, 22.771], [3.01, 5.745, 22.772], [4.307, 0.489, 22.401], [6.06, 5.965, 16.879], [0.682, 7.291, 15.379], [3.055, 3.968, 18.574], [1.77, 2.189, 19.192], [6.715, 4.019, 17.146], [5.569, 4.186, 12.996], [8.547, 0.359, 15.423], [3.057, 7.491, 20.814], [1.991, 9.198, 19.239], [5.452, 5.738, 22.824], [1.853, 0.332, 17.135], [8.261, 5.742, 22.777], [7.023, 2.194, 19.098], [5.587, 2.278, 17.359], [0.527, 3.992, 21.012], [2.172, 7.62, 17.136], [0.528, 7.492, 21.011], [10.705, 9.241, 22.824], [9.558, 7.491, 22.404], [4.855, 5.673, 15.18], [7.385, 6.286, 15.246], [5.881, 9.302, 17.601], [6.961, 0.304, 14.34], [3.153, 6.9, 15.472], [4.306, 3.988, 22.402], [8.307, 0.491, 20.819], [9.571, 2.423, 18.582], [8.263, 2.243, 22.778], [8.308, 7.49, 20.819], [0.61, 5.965, 17.14], [7.157, 7.668, 17.315], [6.894, 2.241, 21.304], [2.276, 5.161, 15.519], [5.049, 2.03, 15.204], [7.108, 0.587, 17.074], [3.056, 0.491, 20.815], [5.779, 0.491, 21.011], [9.559, 0.489, 22.402], [0.528, 0.491, 21.007], [1.642, 5.742, 21.298], [3.344, 7.477, 18.751], [5.453, 2.24, 22.828], [6.895, 9.24, 21.301], [8.449, 0.717, 18.704], [5.781, 7.49, 21.01], [9.557, 3.99, 22.405], [8.262, 9.243, 22.776], [8.491, 7.291, 18.748], [3.054, 3.991, 20.817], [10.704, 5.741, 22.826], [9.69, 1.933, 15.204], [9.293, 6.782, 14.684], [4.347, 5.693, 18.284], [4.566, 9.154, 19.052], [3.881, 3.765, 14.855], [8.157, 4.014, 18.698], [4.256, 10.334, 14.221], [9.973, 5.106, 15.63], [10.146, 7.794, 17.722], [1.133, 3.797, 17.437], [5.401, 7.398, 12.646], [2.259, 2.55, 14.822], [0.514, 3.358, 15.421], [3.065, 0.927, 15.616], [1.895, 5.789, 19.066], [5.542, 0.739, 14.426], [9.608, 10.398, 17.313], [0.545, 2.705, 18.387], [6.386, 5.956, 13.548]]}, "run_times": ["melt and quench of 2 cells with the learned potential PET-MAD, 64 runs (163 atoms): 2,626 to 5,977 s each on 4 vCPUs (AMD EPYC, Intel Xeon).", "r²SCAN relaxation, 128 runs (163 atoms): 97 to 1,027 s each on 16 vCPUs (AMD EPYC, Intel Xeon).", "HSE06 single point, 4 runs (163 atoms): 608 to 987 s each on 16 vCPUs (AMD EPYC, Intel Xeon)."]}